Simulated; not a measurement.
{"formula": "RbK2Ag3Bi2", "space_group": "R-3m", "property": "electric field gradients and quadrupole couplings", "method": {"name": "r²SCAN+rVV10", "program": "dft", "known_error": "In our tests on 74 crystals, 83 quadrupole couplings of various elements lay typically 10% from the measured ones, and within 25% four times in five, though small ones can be far off."}, "notes": ["The gradients are for atoms at rest. Vzz is the tensor's principal value of largest size. A coupling is the size of eQVzz/h, for the isotope's tabulated quadrupole moment Q (Stone, IAEA, INDC(NDS)-0833, 2021, and for Bi arXiv:2503.19488). The gradients are calculated with harder PAW data than usual, which can change the gradients at elements other than Bi by about a tenth.", "Spin–orbit coupling is left out, which can move the gradients at and beside Bi. In our tests it moved some heavy elements' by next to nothing, and Bi's in Bi₂Se₃ by over half.", "The remaining notes are on the crystal's structure and ground state.", "The gap in r²SCAN+rVV10 is typically 20 to 30% too narrow, by our tests.", "With spin–orbit coupling a gap in r²SCAN+rVV10 is usually too narrow, so it needn't be nearer the real one than the gap without."], "values": {"sites": {"Rb": {"Vzz_1e21_V_per_m2": -0.44, "asymmetry": 0.0, "isotope": "87Rb", "quadrupole_coupling_size_MHz": 1.43, "highest_NQR_line_MHz": 0.713}, "K": {"Vzz_1e21_V_per_m2": 1.84, "asymmetry": 0.0, "isotope": "39K", "quadrupole_coupling_size_MHz": 2.68, "highest_NQR_line_MHz": 1.34}, "Ag": {"Vzz_1e21_V_per_m2": -16.4, "asymmetry": 0.21}, "Bi": {"Vzz_1e21_V_per_m2": 23.4, "asymmetry": 0.0, "Vzz_axis": "along c", "isotope": "209Bi", "quadrupole_coupling_size_MHz": 239, "highest_NQR_line_MHz": 39.8}}}, "structure": {"cell": {"a": 6.173, "c": 23.08}, "sites": [["Rb", "3a", 0, 0, 0], ["K", "6c", 0, 0, 0.4163], ["Ag", "9d", 0.5, 0, 0.5], ["Bi", "6c", 0, 0, 0.2601]], "relaxed_in": "r²SCAN+rVV10", "starting_structure": "a calculated one from the Open Quantum Materials Database"}, "ground_state": {"method": "r²SCAN+rVV10", "program": "dft", "energy_above_hull_meV_per_atom": 0, "magnetic_order": "none"}, "notes_on_the_results": {"notes": ["By Löwdin's projections, Bi's p orbital along the axis of Vzz holds 1.35 electrons, and the two across it 1.49 each on average. These counts move charge from anions to cations, so they compare only between sites with like neighbours, and to about 0.03 electron. In our tests an imbalance of under 0.2 electron followed the gradient poorly."]}, "run_times": {"this_property": ["r²SCAN+rVV10 single point with electric field gradients (8 atoms, 196 k-points, 800 eV cutoff): 88 s on 4 vCPUs (Intel Xeon).", "r²SCAN+rVV10 single point (8 atoms, 196 k-points): 38 s on 4 vCPUs (Intel Xeon).", "Together these used 8.4 vCPU-minutes."]}}